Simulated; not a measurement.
{"formula": "Y3SnTe2", "space_group": "C2/c", "property": "plasma frequency and Fermi velocity", "method": {"name": "r²SCAN+rVV10", "program": "The DFT code and BoltzTraP2 26.3.1", "known_error": "In our tests on 28 metals, its plasma frequencies missed the measured ones by 13% in the median and were mostly too high, most of all in the magnets Fe and FeSn, at 1.7 and 2.6 times the measured."}, "notes": ["BoltzTraP2 interpolated the bands from 476 irreducible k-points. The sums over the Fermi surface are at 300 K, without spin–orbit coupling. The plasma frequency is Drude's, unscreened. All electrons are taken to have one mean free path λ, which isn't calculated. Correlations that make electrons heavier are left out."], "values": {"plasma_frequency_eV": 3.58, "rms_fermi_velocity_1e5_m_per_s": 6.9, "resistivity_times_mean_free_path_1e-16_ohm_m2": 27.0, "lowest_plasma_frequency_eV": 3.4, "highest_plasma_frequency_eV": 3.71, "resistivity_times_mean_free_path_along_best_axis_1e-16_ohm_m2": 25.3, "resistivity_times_mean_free_path_along_worst_axis_1e-16_ohm_m2": 30.0}, "structure": {"cell": {"a": 7.577, "b": 13.089, "c": 7.563, "beta": 109.57}, "sites": [["Y", "4c", 0.25, 0.25, 0], ["Y", "8f", 0.2351, 0.0787, 0.4974], ["Sn", "4e", 0, 0.9127, 0.25], ["Te", "4e", 0, 0.2542, 0.25], ["Te", "4e", 0, 0.5823, 0.25]], "relaxed_in": "r²SCAN+rVV10", "starting_structure": "a calculated one from the Alexandria database"}, "ground_state": {"method": "r²SCAN+rVV10", "program": "dft", "energy_above_hull_meV_per_atom": 0, "magnetic_order": "none"}, "notes_on_the_results": {"notes": ["The plasma frequency is 3.71 eV along b, 3.62 at 11° from [10−1] and 3.40 at 11° from [101], with a root mean square of 3.58. On their own k-mesh, these sums have 0.30 states per eV and atom at the Fermi level.", "The resistivity times λ is 25.3 × 10⁻¹⁶ Ω m² along b, 26.2 at 14° from [10−1] and 30.0 at 14° from [101], with a harmonic mean of 27.0."]}, "run_times": {"this_property": ["r²SCAN+rVV10 single point with band energies, 5 runs (12 atoms, 135 k-points): from 15 s (bands at 68 k-points) to 37 s (bands at 476 k-points) on 16 vCPUs (AMD EPYC), summing to 2.4 min.", "BoltzTraP2, band interpolation and Boltzmann transport, 3 runs (12 atoms, 5 bands): from 5 s (68 irreducible k-points) to 8 s (476 irreducible k-points) on 4 vCPUs (Intel Xeon), summing to 18 s.", "Together these used 40 vCPU-minutes."]}}